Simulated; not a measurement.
{"film": "amorphous In–Zn oxide (In:Zn = 5:1)", "defect": "an oxygen vacancy", "method": "Plane-wave PAW DFT in VASP 6.6.1, with the potentials In_d, Ga_d_GW, Zn, O and H, at 450 eV, in a periodic amorphous cell of about 72 metal atoms, made self-consistent at the one k-point (¼, ¼, ¼). Each run begins with a rough one in PBEsol, which in a charged cell gives a BRMIX warning, as it starts from neutral atoms. Every run is a single point at a structure that r²SCAN relaxed in our DFT code, in a cell that a learned potential had quenched. A defect's structure is a minimum from a search about one site. It needn't be the lowest there, nor its charge the stable one. The cell has one defect for about 100 O, and a uniform background cancels any charge. Its O are matched to the perfect film's by the least movement, which also names any vacant site, and a distance from the defect is from the nearest of that site and its H. The O K edge is the absorption of X-rays by one O's 1s electron, in the dipole approximation, as the mean of three polarisations. The cell is made self-consistent, without spin, with a whole 1s electron or half of one taken from that O and from the cell, in the meta-GGA r²SCAN or LAK. With that density held, the empty levels are found at four special k-points. A line's energy is its level, plus the cost in total energy of the whole hole in the same functional, plus one constant for each method, which puts crystalline ZnO's highest peak at 537.6 eV, the median of seven published spectra, which span 1.1 eV. Lines are Gaussians, 1 eV wide at half height, and there are no vibrations or excitations of a second electron. Everything is for 528 to 548 eV. The edge is where the cross-section first reaches 0.25 Mb, the mean energy is weighted by it, and a peak is a maximum that stands out by 3% of the highest. An initial-state shift is the depth of r²SCAN's 1s level with no hole, less the mean in the perfect cell. For that, the levels of the half of the atoms that lie furthest from the defect are aligned with the perfect cell's. The O is the hydroxyl's, or at a vacancy the one within 4 Å whose level the vacancy changes most, up or down. It's compared with the O at the same site of the perfect film. A film's spectrum would be the mean over all its O. In, Ga and Zn count as bonded to O within 2.65, 2.35 and 2.5 Å, and to H within 2.45, 2.2 and 2.25, and H to O within 1.3. Sites with no such form, which can be most of them, give no value. Two sites that lead to one form count once, and a quantity is over those that have it in all its methods.", "film's_making": "The film is modelled by 7 cubic, periodic and stoichiometric cells of 174 atoms, with no surface and no hydrogen of their own. A learned potential cooled each from a melt, at 30 K/ps from 1,900 to 700 K, at no pressure. Most compositions were cooled more slowly, but those like this one then tend to crystallise. 1 more of this film's cells was dropped for beginning to crystallise. r²SCAN relaxed the cells to zero pressure, though a cube keeps a shear stress of about 1 GPa, and aged them: it put a vacancy (neutral, and +2) or a proton at each O, or a hydride beside each metal atom, relaxed, undid that and relaxed again, and kept any form that was over 0.04 eV lower with no O–O or metal–metal bond. A wider search can still find lower ones. A sputtered or ALD film isn't made so, and its structure may differ.", "known_errors": "At three sites in r²SCAN with a whole hole, a 3×3×3 mesh in place of the four k-points changed the cross-section by 1% on average, and moved the edge and peaks by at most 0.1 eV, though a faint peak can come or go. No larger cell was tried, and no second code has repeated a spectrum.", "lab_check": "Six measured peaks of crystalline β-Ga₂O₃, In₂O₃ and Mg(OH)₂ were compared with our nearest ones. On the scale that we had fixed beforehand, from the highest peaks of ZnO and MgO, r²SCAN's with a whole hole were 1.0 eV off on average, or 30% of the peaks' spacing, which misses our bar of 15%. That matched different peaks of MgO, so after seeing the spectra we set the scale here on ZnO alone. On it the miss is 0.5 eV (15%) with a whole hole in either functional, which is no fresh test. Half a hole does as well on the oxides, but gives no separate first peak in the hydroxide. The heights weren't checked, and we found no measured spectrum of a film like these or of a defect.", "summary_of": "O K edges", "density_g/cm³": 6.63, "cells": 7, "the change from the perfect film in the edge of the most changed O within 4 Å at charge +2, in eV": {"values": 34, "how_many_of_those_are_of_a_form_that": {"lies over another that a wider search found at its site": 8, "leaves a lasting rearrangement of the film": 7, "relaxes to another structure in HSE06": 1}, "mean": {"r²SCAN, whole hole": -0.22, "r²SCAN, half a hole": -0.26, "LAK, whole hole": -0.27}, "standard_deviation": {"r²SCAN, whole hole": 0.38, "r²SCAN, half a hole": 0.4, "LAK, whole hole": 0.42}, "least": {"r²SCAN, whole hole": -1.16, "r²SCAN, half a hole": -1.14, "LAK, whole hole": -1.29}, "most": {"r²SCAN, whole hole": 0.45, "r²SCAN, half a hole": 0.43, "LAK, whole hole": 0.42}, "mean_by_the_atom's_neighbours,_or_for_a_hydroxyl's_H_by_its_O's": {"In2Zn (4 values)": {"r²SCAN, whole hole": -0.29, "r²SCAN, half a hole": -0.37, "LAK, whole hole": -0.35}, "In3 (7 values)": {"r²SCAN, whole hole": -0.61, "r²SCAN, half a hole": -0.65, "LAK, whole hole": -0.73}, "In3Zn (8 values)": {"r²SCAN, whole hole": -0.11, "r²SCAN, half a hole": -0.17, "LAK, whole hole": -0.14}, "In4 (13 values)": {"r²SCAN, whole hole": -0.09, "r²SCAN, half a hole": -0.1, "LAK, whole hole": -0.11}}}, "the change from the perfect film in the edge of the most changed O within 4 Å at charge 0, in eV": {"values": 21, "how_many_of_those_are_of_a_form_that": {"relaxes to another structure in HSE06": 2, "is shallow in r²SCAN, and may ionise in a larger cell": 12, "leaves a lasting rearrangement of the film": 2}, "mean": {"r²SCAN, whole hole": -0.24, "r²SCAN, half a hole": -0.35, "LAK, whole hole": -0.26}, "standard_deviation": {"r²SCAN, whole hole": 0.15, "r²SCAN, half a hole": 0.19, "LAK, whole hole": 0.17}, "least": {"r²SCAN, whole hole": -0.53, "r²SCAN, half a hole": -0.81, "LAK, whole hole": -0.63}, "most": {"r²SCAN, whole hole": 0.06, "r²SCAN, half a hole": -0.07, "LAK, whole hole": 0.06}, "mean_by_the_atom's_neighbours,_or_for_a_hydroxyl's_H_by_its_O's": {"In2Zn2 (3 values)": {"r²SCAN, whole hole": -0.12, "r²SCAN, half a hole": -0.22, "LAK, whole hole": -0.11}, "In3 (4 values)": {"r²SCAN, whole hole": -0.25, "r²SCAN, half a hole": -0.36, "LAK, whole hole": -0.22}, "In3Zn (8 values)": {"r²SCAN, whole hole": -0.19, "r²SCAN, half a hole": -0.29, "LAK, whole hole": -0.22}, "In4 (4 values)": {"r²SCAN, whole hole": -0.32, "r²SCAN, half a hole": -0.47, "LAK, whole hole": -0.37}}}, "the change from the perfect film in the mean energy of the most changed O within 4 Å at charge +2, in eV": {"values": 34, "how_many_of_those_are_of_a_form_that": {"lies over another that a wider search found at its site": 8, "leaves a lasting rearrangement of the film": 7, "relaxes to another structure in HSE06": 1}, "mean": {"r²SCAN, whole hole": -0.07, "r²SCAN, half a hole": -0.13, "LAK, whole hole": -0.09}, "standard_deviation": {"r²SCAN, whole hole": 0.34, "r²SCAN, half a hole": 0.37, "LAK, whole hole": 0.34}, "least": {"r²SCAN, whole hole": -0.77, "r²SCAN, half a hole": -0.86, "LAK, whole hole": -0.79}, "most": {"r²SCAN, whole hole": 0.81, "r²SCAN, half a hole": 0.82, "LAK, whole hole": 0.75}, "mean_by_the_atom's_neighbours,_or_for_a_hydroxyl's_H_by_its_O's": {"In2Zn (4 values)": {"r²SCAN, whole hole": -0.06, "r²SCAN, half a hole": -0.12, "LAK, whole hole": -0.09}, "In3 (7 values)": {"r²SCAN, whole hole": 0.06, "r²SCAN, half a hole": -0.02, "LAK, whole hole": 0.04}, "In3Zn (8 values)": {"r²SCAN, whole hole": -0.17, "r²SCAN, half a hole": -0.24, "LAK, whole hole": -0.18}, "In4 (13 values)": {"r²SCAN, whole hole": -0.15, "r²SCAN, half a hole": -0.21, "LAK, whole hole": -0.17}}}, "the change from the perfect film in the mean energy of the most changed O within 4 Å at charge 0, in eV": {"values": 21, "how_many_of_those_are_of_a_form_that": {"relaxes to another structure in HSE06": 2, "is shallow in r²SCAN, and may ionise in a larger cell": 12, "leaves a lasting rearrangement of the film": 2}, "mean": {"r²SCAN, whole hole": -0.02, "r²SCAN, half a hole": -0.11, "LAK, whole hole": -0.02}, "standard_deviation": {"r²SCAN, whole hole": 0.25, "r²SCAN, half a hole": 0.31, "LAK, whole hole": 0.26}, "least": {"LAK, whole hole": -0.5}, "most": {"r²SCAN, whole hole": 0.41, "r²SCAN, half a hole": 0.38, "LAK, whole hole": 0.42}, "mean_by_the_atom's_neighbours,_or_for_a_hydroxyl's_H_by_its_O's": {"In2Zn2 (3 values)": {"r²SCAN, whole hole": 0.02, "r²SCAN, half a hole": -0.1, "LAK, whole hole": 0.02}, "In3 (4 values)": {"r²SCAN, whole hole": 0.14, "r²SCAN, half a hole": 0.13, "LAK, whole hole": 0.14}, "In3Zn (8 values)": {"r²SCAN, whole hole": -0.02, "r²SCAN, half a hole": -0.12, "LAK, whole hole": -0.02}, "In4 (4 values)": {"r²SCAN, whole hole": -0.29, "r²SCAN, half a hole": -0.44, "LAK, whole hole": -0.31}}}, "the edge of the most changed O within 4 Å at charge +2, in eV": {"values": 34, "how_many_of_those_are_of_a_form_that": {"lies over another that a wider search found at its site": 8, "leaves a lasting rearrangement of the film": 7, "relaxes to another structure in HSE06": 1}, "mean": {"r²SCAN, whole hole": 531.22, "r²SCAN, half a hole": 531.03, "LAK, whole hole": 531.12}, "standard_deviation": {"r²SCAN, whole hole": 0.35, "r²SCAN, half a hole": 0.35, "LAK, whole hole": 0.38}, "least": {"r²SCAN, whole hole": 530.05, "r²SCAN, half a hole": 529.89, "LAK, whole hole": 529.92}, "most": {"r²SCAN, whole hole": 531.79, "r²SCAN, half a hole": 531.62, "LAK, whole hole": 531.72}, "mean_by_the_atom's_neighbours,_or_for_a_hydroxyl's_H_by_its_O's": {"In2Zn (4 values)": {"r²SCAN, whole hole": 531.25, "r²SCAN, half a hole": 531.04, "LAK, whole hole": 531.15}, "In3 (7 values)": {"r²SCAN, whole hole": 530.8, "r²SCAN, half a hole": 530.64, "LAK, whole hole": 530.64}, "In3Zn (8 values)": {"r²SCAN, whole hole": 531.35, "r²SCAN, half a hole": 531.13, "LAK, whole hole": 531.27}, "In4 (13 values)": {"r²SCAN, whole hole": 531.34, "r²SCAN, half a hole": 531.16, "LAK, whole hole": 531.26}}}, "the edge of the most changed O within 4 Å at charge 0, in eV": {"values": 21, "how_many_of_those_are_of_a_form_that": {"relaxes to another structure in HSE06": 2, "is shallow in r²SCAN, and may ionise in a larger cell": 12, "leaves a lasting rearrangement of the film": 2}, "mean": {"r²SCAN, whole hole": 531.34, "r²SCAN, half a hole": 531.11, "LAK, whole hole": 531.29}, "standard_deviation": {"r²SCAN, whole hole": 0.31, "r²SCAN, half a hole": 0.33, "LAK, whole hole": 0.31}, "most": {"r²SCAN, whole hole": 531.84}, "mean_by_the_atom's_neighbours,_or_for_a_hydroxyl's_H_by_its_O's": {"In2Zn2 (3 values)": {"r²SCAN, whole hole": 531.54, "r²SCAN, half a hole": 531.33, "LAK, whole hole": 531.47}, "In3 (4 values)": {"r²SCAN, whole hole": 531.09, "r²SCAN, half a hole": 530.87, "LAK, whole hole": 531.07}, "In3Zn (8 values)": {"r²SCAN, whole hole": 531.43, "r²SCAN, half a hole": 531.19, "LAK, whole hole": 531.38}, "In4 (4 values)": {"r²SCAN, whole hole": 531.28, "r²SCAN, half a hole": 531.0, "LAK, whole hole": 531.24}}}, "the mean energy of the most changed O within 4 Å at charge +2, in eV": {"values": 34, "how_many_of_those_are_of_a_form_that": {"lies over another that a wider search found at its site": 8, "leaves a lasting rearrangement of the film": 7, "relaxes to another structure in HSE06": 1}, "mean": {"r²SCAN, whole hole": 538.18, "r²SCAN, half a hole": 538.23, "LAK, whole hole": 538.15}, "standard_deviation": {"r²SCAN, whole hole": 0.25, "r²SCAN, half a hole": 0.28, "LAK, whole hole": 0.25}, "least": {"r²SCAN, whole hole": 537.6, "r²SCAN, half a hole": 537.63, "LAK, whole hole": 537.57}, "most": {"r²SCAN, whole hole": 538.72, "r²SCAN, half a hole": 538.85, "LAK, whole hole": 538.64}, "mean_by_the_atom's_neighbours,_or_for_a_hydroxyl's_H_by_its_O's": {"In2Zn (4 values)": {"r²SCAN, whole hole": 538.51, "r²SCAN, half a hole": 538.58, "LAK, whole hole": 538.45}, "In3 (7 values)": {"r²SCAN, whole hole": 538.13, "r²SCAN, half a hole": 538.16, "LAK, whole hole": 538.09}, "In3Zn (8 values)": {"r²SCAN, whole hole": 538.15, "r²SCAN, half a hole": 538.2, "LAK, whole hole": 538.11}, "In4 (13 values)": {"r²SCAN, whole hole": 538.11, "r²SCAN, half a hole": 538.15, "LAK, whole hole": 538.09}}}, "the mean energy of the most changed O within 4 Å at charge 0, in eV": {"values": 21, "how_many_of_those_are_of_a_form_that": {"relaxes to another structure in HSE06": 2, "is shallow in r²SCAN, and may ionise in a larger cell": 12, "leaves a lasting rearrangement of the film": 2}, "mean": {"r²SCAN, whole hole": 538.28, "r²SCAN, half a hole": 538.3, "LAK, whole hole": 538.25}, "standard_deviation": {"r²SCAN, whole hole": 0.26, "r²SCAN, half a hole": 0.3, "LAK, whole hole": 0.26}, "most": {"r²SCAN, whole hole": 538.66, "r²SCAN, half a hole": 538.76, "LAK, whole hole": 538.63}, "mean_by_the_atom's_neighbours,_or_for_a_hydroxyl's_H_by_its_O's": {"In2Zn2 (3 values)": {"r²SCAN, whole hole": 538.5, "r²SCAN, half a hole": 538.54, "LAK, whole hole": 538.47}, "In3 (4 values)": {"r²SCAN, whole hole": 538.36, "r²SCAN, half a hole": 538.42, "LAK, whole hole": 538.34}, "In3Zn (8 values)": {"r²SCAN, whole hole": 538.23, "r²SCAN, half a hole": 538.26, "LAK, whole hole": 538.21}, "In4 (4 values)": {"r²SCAN, whole hole": 538.08, "r²SCAN, half a hole": 538.06, "LAK, whole hole": 538.07}}}}